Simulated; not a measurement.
{"formula": "Ge3N4", "space_group": "P6_3/m", "property": "point defect", "of": {"defect": "Ge on N's site", "site": ["N", "6h", 0.3306, 0.3028, 0.25]}, "method": {"name": "r²SCAN supercell at one k-point, searched from several starting structures in PBEsol, corrected for its size, and set against HSE06's band edges", "program": "VASP 6.6.1, with our DFT code for the band edges and the permittivity, and pydefect 0.10.1 for the correction", "known_error": "This sort of defect wasn't checked systematically, but donors' levels deeper than 0.1 eV were 0.4 eV from measured ones on average, and anion vacancies' 0.6 eV; formation energies were 0.5 eV off for Schottky and Frenkel pairs, nearly all in halides, and a like calculation of neutral oxygen vacancies was 0.8 eV off."}, "notes": ["The remaining notes are on the crystal's structure and ground state.", "The gap in r²SCAN is typically 20 to 30% too narrow, by our tests."], "caution": "Some of these results are doubtful; see the notes after them.", "structure": {"cell": {"a": 8.044, "c": 3.08}, "sites": [["Ge", "6h", 0.1714, 0.4063, 0.25], ["N", "2c", "1/3", "2/3", 0.25], ["N", "6h", 0.3306, 0.3028, 0.25]], "relaxed_in": "r²SCAN", "starting_structure": "a calculated one from the Materials Project"}, "values": {"host_band_gap_eV": 3.7, "stable_charges": [3, 2, 1, 0, -1], "further_charges_may_be_stable": true, "transition_levels": [{"charges": "+3/+2", "above_valence_band_eV": 0.39, "below_conduction_band_eV": 3.31}, {"charges": "+2/+1", "above_valence_band_eV": 0.63, "below_conduction_band_eV": 3.07}, {"charges": "+1/0", "above_valence_band_eV": 1.13, "below_conduction_band_eV": 2.57}, {"charges": "0/-1", "above_valence_band_eV": 2.98, "below_conduction_band_eV": 0.73}], "formation_energy_with_fermi_level_at_valence_band_top_eV": {"+3": 2.55, "+2": 2.94, "+1": 3.57, "0": 4.7, "-1": 7.68}, "formation_energy_with_fermi_level_in_mid_gap_eV": 4.7, "growth_for_these_energies": {"chemical_potentials_from_elements_at_0_K_eV": {"Ge": 0.0, "N": -0.29}, "in_equilibrium_with": ["elemental Ge"]}, "unpaired_electrons": {"+3": 0, "+2": 1, "+1": 0, "0": 1, "-1": 0}, "capture_of_a_carrier": {"charge_before": -1, "captures": "hole", "zero_phonon_line_eV": 2.98, "relaxation_energy_eV": 1.61, "mean_phonon_energy_meV": null, "huang_rhys_factor": null, "classical_barrier_to_nonradiative_capture_eV": null, "emission_peak_if_radiative_eV": 1.37, "emission_width_at_300_K_eV": 0.72}}, "ground_state": {"method": "r²SCAN", "program": "our DFT code", "energy_above_hull_meV_per_atom": 0, "magnetic_order": "none"}, "notes_on_the_results": {"notes": ["Charges from +3 to −1 were calculated, in a supercell of 84 atoms whose images lie 10.1 Å apart. There, at one mean-value k-point, away from Γ, VASP relaxed 14 defect structures with PBEsol, and then, with r²SCAN, the best at each charge that the defect held. A relaxation stops, often at its first step in the second functional, once it is predicted to gain under 4 meV more in the first or 8 meV in the second, and that gain is counted. One that runs out of steps may have up to 50 meV left. The size correction (after Kumagai and Oba) uses a static permittivity of 9.2 to 9.4 by axis. Of two sites it is on the one that is lowest at a charge of −1, by 0.28 eV in PBEsol. Its other charges were started only there, and on another site its levels may differ.", "Aligned by the mean electrostatic potential, HSE06's valence-band top lies 0.63 eV below r²SCAN's, and its conduction-band bottom 0.33 eV above r²SCAN's, whose gap is 2.74 eV with the supercell's settings. Unless it is said below, a deep level stays put while those edges move, so its depth changes by that edge's shift.", "At a charge of −1, it has 4 Ge at 2.19 to 2.48 Å, where N had 3 Ge at 1.84 Å, and lies 0.6 Å off the site. At a charge of 0, with one unpaired electron and 78% of the atoms' spin on two Ge and three N, it has 3 Ge at 2.37 to 2.43 Å, where N had 3 Ge at 1.84 Å, and lies 1.4 Å off the site. At a charge of +1, it has 3 Ge at 2.24 to 2.33 Å, where N had 3 Ge at 1.84 Å, and lies 0.4 Å off the site, and one Ge atom has moved 0.8 Å away from the defect's site. At a charge of +2, with one unpaired electron and 38% of the atoms' spin on one Ge, it has 3 Ge at 2.27 to 2.52 Å and 1 N at 2.77 Å, where N had 3 Ge at 1.84 Å and 1 N at 2.92 Å, and lies 0.4 Å off the site, and one Ge atom has moved 1.0 Å away from the defect's site. At a charge of +3, it has 2 N at 2.06 to 2.18 Å and 2 Ge at 2.28 to 2.45 Å, where N had 3 Ge at 1.84 Å (of which 1 Ge is now 2.70 Å away), and lies 0.9 Å off the site, and one Ge atom has moved 1.0 Å away from the defect's site.", "By these energies the crystal can't form from N₂ at 1000 K and 1 bar (−1.03 eV for N), so the growth that needs the least of that gas is taken, whether or not it is the best.", "At a charge of −1 the defect can capture a hole from the valence-band top, which frees 2.98 eV. The atoms then rearrange, by 17.9 amu^½ Å in mass-weighted distance, and give 1.61 eV to phonons, so the emission peaks at 1.37 eV. Of that relaxation, 0.18 eV is the correction for the cell's size, mostly for the ions' polarisation beyond it. The motion and its forces are only those within the cell. An atom moves by 1.5 Å or more, so that distance is too long if a like site lies nearer. By the forces that set off that motion, the phonons' mean energy is 32 meV, and so the Huang–Rhys factor is 50. That makes the band 0.53 eV wide at half its height in the cold, and 0.72 eV at 300 K. The two states' parabolas cross 0.29 eV up, which is the classical barrier to capture without light. Any error in HSE06's gap passes into these energies. One pair of parabolas doesn't describe so long a move, so the phonons' energy, the Huang–Rhys factor and the barrier can't be trusted. The hole is taken from its band's edge, though by this method it first traps itself in this crystal, by 0.29 eV, which would lower the zero-phonon line by as much. In our tests in GaN, this method's emission peaks were 0.15 to 0.9 eV too low.", "A separate search, for the crystal's doping limits, found this defect lower, with a formation energy at the valence-band top of 0.85 eV at a charge of +5, 0.18 eV at +4, −0.45 eV at +3, 1.23 eV at +2, 1.54 eV at +1 and 6.26 eV at −1, though perhaps on another site. So a stable charge or a level may be missing or wrong here.", "The size correction reaches 1.7 eV, so the energy at a charge of +3 is less sure. The level (+3/+2) lies inside r²SCAN's own valence band, and would leave the gap if it moved with that edge to HSE06's. The level (+2/+1) lies inside r²SCAN's own valence band, and would leave the gap if it moved with that edge to HSE06's. By this method, the last hole at a charge of +3 is bound hardly more deeply, if at all, than one that traps itself in the perfect crystal, which gains 0.29 eV with its self-interaction avoided. So it may belong or pass to the host, and that charge may not be stable. The charge +2 is stable by only 0.12 eV, which is within this method's error, so it may not be stable at all. Only the nearest neighbours are listed, so longer bonds may be left out. HSE06 often makes so wide a gap too narrow, by a few tenths of an eV or, in the widest, by over 2 eV, so levels may lie further from one edge or both than is given, and one just inside the true gap may be missed. The edges' error also passes into the formation energies of charged states, and of those with a shallow or localised carrier."]}, "run_times": {"this_property": ["Our DFT code, r²SCAN single point (14 atoms, 72 k-points): 7 s on 4 vCPUs (AMD EPYC).", "Our DFT code, HSE06 single point (14 atoms, 72 k-points): 19 s on 16 vCPUs (AMD EPYC).", "Our DFT code, r²SCAN single point with band energies (14 atoms, 160 k-points, bands at 4 k-points): 11 s on 4 vCPUs (AMD EPYC).", "Our DFT code, r²SCAN DFPT Γ-point phonons, permittivity and Born charges with their ground state (14 atoms, 144 k-points, further k-points of its own for the field's response): 40 s on 16 vCPUs (AMD EPYC).", "pydefect, finite-size charge corrections, 22 runs: 2 to 3 s each on 4 vCPUs (AMD EPYC), summing to 52 s.", "Its runs, timed or not, include those on the perfect crystal, and any on an element, but not those behind its hull of competing phases."]}}